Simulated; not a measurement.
{"formula": "CuCoTeO6", "space_group": "Pc", "property": "magnetic ground state among collinear orders", "method": {"name": "r²SCAN+U (U = 2.3 eV on Co)", "program": "dft", "known_error": "On oxides and halides with a U in our tests, it told rightly whether a magnet has a net moment or is an antiferromagnet in 158 of 184, missed measured ordered moments by 0.3 μB on average, and gave an order to 10 of 11 that really have none. Its competing phases and elements may have used one too. Put on one zero, their energies agreed within 0.13 meV per atom in nine of ten, but about one magnetic run in fifty ended in another state."}, "notes": ["The moments are spins alone, and a site's is that within a sphere whose radius is about 0.4 of its atom's shortest bond.", "A label such as O2 counts that element's sites, in the structure's order.", "The values with spin–orbit coupling rest on a further run, with no atom moved and the spins started along c. All the others leave it out.", "r²SCAN binds monovalent Cu in oxides too weakly against divalent Cu and the metal, by about 0.1 eV for each Cu atom in our test against measurement. So it makes Cu₂O unstable against CuO and Cu, though the real one is stable."], "caution": "Some of these results are doubtful; see the notes after them.", "structure": {"cell": {"a": 4.482, "b": 4.497, "c": 9.972, "beta": 116.64}, "sites": [["Cu", "2a", 0, 0.2505, 0], ["Co", "2a", 0.3322, 0.2498, 0.3323], ["Te", "2a", 0.6652, 0.2497, 0.6666], ["O", "2a", 0.0248, 0.0517, 0.8301], ["O", "2a", 0.3016, 0.4367, 0.4981], ["O", "2a", 0.3643, 0.0587, 0.1689], ["O", "2a", 0.6264, 0.4419, 0.8304], ["O", "2a", 0.6879, 0.0583, 0.4984], ["O", "2a", 0.97, 0.442, 0.169]], "relaxed_in": "r²SCAN+U (U = 2.3 eV on Co)", "starting_structure": "a calculated one from the Alexandria database"}, "values": {"magnetic_order": "antiferromagnetic", "kind_of_order_is_decided_in_this_method": true, "net_moment_μB_per_formula_unit": 0.0, "site_moments_μB": {"Cu": [1.03, -1.03], "O2": [0.1, -0.1], "O5": [0.09, -0.09], "O6": [0.11, -0.11], "O3": [0.12, -0.12], "O4": [0.12, -0.12], "O1": [0.11, -0.11]}, "with_spin_orbit": {"sizes_of_spin_moments_μB": {"Cu": 1.03}}, "without_it_on_the_same_k_points": {"sizes_of_spin_moments_μB": {"Cu": 1.03}}, "list_of_orders": [{"order": "parallel spins", "energy_meV_per_magnetic_atom": 0}, {"order": "spins opposed in all of the Cu–Cu pairs at 4.44 Å, none at 4.55 Å and half at 5.47 Å", "energy_meV_per_magnetic_atom": 5.6}, {"order": "the ground state's order (spins opposed in none of the Cu–Cu pairs at 4.44 Å, all at 4.55 Å and half at 5.47 Å)", "energy_meV_per_magnetic_atom": 8.9}, {"order": "spins opposed in half of the Cu–Cu pairs at 4.44 Å, none at 4.55 Å and 1/4 at 5.47 Å", "energy_meV_per_magnetic_atom": 23}]}, "ground_state": {"method": "r²SCAN+U", "program": "dft", "energy_above_hull_meV_per_atom": 11}, "notes_on_the_results": {"notes": ["By their coarse meshes of k-points, the list's energies can be several meV off.", "The crystal's structure is within 0.1 Å of space group P4_2nm.", "The crystal's relaxation began in space group P4_2nm with 18 atoms in the primitive cell, and didn't keep that symmetry.", "Spins are opposed in half of the Cu–Cu pairs at 4.49 Å and in half at 5.47 Å. The spins form (010) layers 2.3 Å apart, two up and two down. In the usual tetragonal axes of the undistorted crystal, they are (100) layers.", "This is the lowest state found from 15 collinear starts. The list's distances and energies, per Cu, are from rougher runs with fewer k-points, on the structure relaxed from parallel spins. With the two compared states relaxed and with the full k-points, this state lies 21 meV per Cu below parallel spins. The list leaves out further states, from +45 up.", "By our own fit to the orders' energies, the couplings compete. So a non-collinear order, which this search leaves out, is likely to be lower.", "This order ends lower than in the list, after a relaxation that strains the crystal by up to 1.1% and shifts atoms by up to 0.11 Å.", "A run that starts from free atoms' orbitals, with high parallel spins, ends instead in a metal with moments of 3.0 μB. That lies 57 meV per atom above the lowest state that a search of the orbitals finds, with both on a starting guess that a learned potential had relaxed and DFT hadn't.", "The crystal has moments on Cu, which has no U, and in our tests on such compounds the gap in r²SCAN+U was typically a third of HSE06's."]}}